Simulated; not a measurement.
{"formula": "V3C", "space_group": "Pnma", "property": "plasma frequency and Fermi velocity", "method": {"name": "r²SCAN", "program": "The DFT code and BoltzTraP2 26.3.1", "known_error": "In our tests on 28 metals, its plasma frequencies missed the measured ones by 13% in the median and were mostly too high, most of all in the magnets Fe and FeSn, at 1.7 and 2.6 times the measured."}, "notes": ["BoltzTraP2 interpolated the bands from 504 irreducible k-points. The sums over the Fermi surface are at 300 K, without spin–orbit coupling. The plasma frequency is Drude's, unscreened. All electrons are taken to have one mean free path λ, which isn't calculated. Correlations that make electrons heavier are left out."], "values": {"plasma_frequency_eV": 2.66, "rms_fermi_velocity_1e5_m_per_s": 1.9, "resistivity_times_mean_free_path_1e-16_ohm_m2": 14.1, "lowest_plasma_frequency_eV": 1.95, "highest_plasma_frequency_eV": 3.22, "resistivity_times_mean_free_path_along_best_axis_1e-16_ohm_m2": 9.86, "resistivity_times_mean_free_path_along_worst_axis_1e-16_ohm_m2": 24.2}, "structure": {"cell": {"a": 5.468, "b": 6.58, "c": 4.841}, "sites": [["V", "4c", 0.0313, 0.25, 0.1614], ["V", "8d", 0.1774, 0.0594, 0.6548], ["C", "4c", 0.3676, 0.25, 0.9486]], "relaxed_in": "r²SCAN", "starting_structure": "a guess, made by putting other elements into another crystal's structure, and relaxing or resizing it with learned potentials"}, "ground_state": {"method": "r²SCAN", "program": "dft", "energy_above_hull_meV_per_atom": 54, "magnetic_order": "none"}, "notes_on_the_results": {"notes": ["The plasma frequency is 3.22 eV along a, 2.66 along b and 1.95 along c, with a root mean square of 2.66. On their own k-mesh, these sums have 0.81 states per eV and atom at the Fermi level.", "The resistivity times λ is 9.86 × 10⁻¹⁶ Ω m² along a, 14.3 along b and 24.2 along c, with a harmonic mean of 14.1.", "The remaining notes are on the crystal's structure and ground state.", "Another structure of this formula, one from Alexandria in space group Cmcm, lies 25 meV per atom below the crystal."]}, "run_times": {"this_property": ["r²SCAN single point with band energies, 5 runs (16 atoms, 240 k-points): from 15 s (bands at 320 k-points) to 42 s (bands at 504 k-points) on 16 vCPUs, summing to 2.2 min.", "BoltzTraP2, band interpolation and Boltzmann transport, 3 runs (16 atoms): from 3 s (10 bands, 84 irreducible k-points) to 4 s (12 bands, 504 irreducible k-points) on 4 vCPUs (Intel Xeon), summing to 10 s.", "Together these used 36 vCPU-minutes."]}}